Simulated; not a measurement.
{"formula": "Na2CuAuBr6", "space_group": "P1", "property": "orbital make-up of the electronic states", "method": {"name": "r²SCAN+rVV10, with Löwdin's projections of the states", "program": "our DFT code", "known_error": "In our tests on 61 crystals, our DFT code and VASP agreed within 0.05 eV on a centre and 1 point on a share nine times in ten, but another choice of orbitals often changes a share by 10 to 60% of itself, and typically moves a centre by 0.1 eV, or by 0.3 for an early metal's d and 0.7 for a metal's p."}, "notes": ["Our DFT code projects the states on free atoms' orbitals, made orthogonal by Löwdin's method, and our own script averages over energy, so counts and shares are approximate.", "A shell's centre is the mean energy of the middle 80% of its filled states, over all its element's atoms, and its marks are the means around their 10% and 90% points. Its count includes its share of the bonds, so a formally empty shell has one too.", "Energies are from the valence-band top, and states are counted down to −12 eV, or −17 for Br 4p. A shell may have gaps between its marks, so its centre is a mean and needn't be a level. Weight in a distant band can pull a mark far out, and the centre too.", "The shares of the highest filled and the lowest empty state are means over any states that are degenerate with them. Those within 0.3 eV can differ, since a flatter band nearby can outweigh that state.", "The rest of the states lies in shells that aren't named, such as most elements' outer s, or in no orbital, as between the atoms. Most metals' empty p shells aren't projected on, so their neighbours' counts and shares take in part of that weight.", "These states are calculated without spin–orbit coupling, which would split Au 5d and Br 4p.", "The remaining notes are on the crystal's structure and ground state.", "r²SCAN binds monovalent Cu in halides too weakly against divalent Cu and the metal, by 0.3 to 0.5 eV for each Cu atom in our tests against measurement. So it makes the real CuCl, CuBr and CuI unstable, and halides with less Cu too stable.", "r²SCAN+rVV10 puts Cu's and Ag's filled d levels too high, so such a compound's gap is typically 1 to 2 eV too narrow, and can close."], "caution": "The crystal's structure or ground state is in some doubt; see the notes after the results.", "structure": {"cell": {"a": 6.834, "b": 7.065, "c": 7.255, "alpha": 67.85, "beta": 62.39, "gamma": 64.6}, "sites": [["Na", "1a", 0, 0, 0], ["Na", "1a", 0.4653, 0.5086, 0.4966], ["Cu", "1a", 0.2973, 0.3195, 0.0788], ["Au", "1a", 0.7957, 0.8156, 0.5823], ["Br", "1a", 0.072, 0.4097, 0.8767], ["Br", "1a", 0.1465, 0.9369, 0.3594], ["Br", "1a", 0.4517, 0.6846, 0.8127], ["Br", "1a", 0.5246, 0.2149, 0.2808], ["Br", "1a", 0.6614, 0.0611, 0.8216], ["Br", "1a", 0.9178, 0.589, 0.3255]], "relaxed_in": "r²SCAN+rVV10", "starting_structure": "a calculated one from the Alexandria database"}, "values": {"filled_shells": {"Cu 3d": {"electrons_per_atom": 9.6, "centre_eV": -1.59, "lower_mark_eV": -3.2, "upper_mark_eV": -0.7}, "Au 5d": {"electrons_per_atom": 9.3, "centre_eV": -4.22, "lower_mark_eV": -5.9, "upper_mark_eV": -2.0}, "Br 4p": {"electrons_per_atom": 5.5, "centre_eV": -2.66, "lower_mark_eV": -4.9, "upper_mark_eV": -1.2}}, "shares_within_0.3_eV_of_the_valence_band_top_percent": {"Br 4p": 45, "Cu 3d": 44, "Au 5d": 4, "the rest": 8}, "shares_within_0.3_eV_of_the_conduction_band_bottom_percent": {"Br 4p": 63, "Au 5d": 24, "Cu 3d": 9, "the rest": 4}, "shares_of_the_highest_filled_state_percent": {"Br 4p": 46, "Cu 3d": 45, "Au 5d": 3, "the rest": 7}, "shares_of_the_lowest_empty_state_percent": {"Br 4p": 66, "Au 5d": 29, "the rest": 5}}, "ground_state": {"method": "r²SCAN+rVV10", "program": "our DFT code", "energy_above_hull_meV_per_atom": 51, "magnetic_order": "none"}, "notes_on_the_results": {"notes": ["The remaining notes are on the crystal's structure and ground state.", "The crystal's relaxation moved far from the starting structure."]}, "run_times": {"this_property": ["Our DFT code, r²SCAN+rVV10 single point with density of states (10 atoms, 5×5×5 k-mesh, 810-point k-mesh for the density of states): 82 s on 16 vCPUs (Intel Xeon)."]}}